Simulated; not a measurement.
{"formula": "Cd3O2S", "space_group": "Cc", "property": "point defect", "of": {"defect": "In on Cd's site", "site": ["Cd", "4a", 0, 0.0804, 0]}, "method": {"name": "HSE06 supercell at one k-point, with the atoms held where r²SCAN left them after a search in PBEsol, and corrected for its size", "program": "VASP 6.6.1, with our DFT code for the band gap and the permittivities, and pydefect 0.10.1 for the correction"}, "notes": ["Only the nearest neighbours are listed, so longer bonds may be left out.", "A shallow level's depth isn't the hybrid's own, since the model takes its mass and permittivity from the study in r²SCAN.", "The remaining notes are on the crystal's structure and ground state.", "The gap of an oxide of Zn, Cd, In or tetravalent Sn in r²SCAN is often half the real one."], "caution": "Some of these results are doubtful; see the notes after them.", "values": {"host_band_gap_eV": 1.14, "stable_charges": [1, 0], "further_charges_may_be_stable": true, "transition_levels": [{"charges": "+1/0", "above_valence_band_eV": 1.13, "below_conduction_band_eV": 0.01, "kind": "shallow donor"}]}, "structure": {"cell": {"a": 6.493, "b": 11.371, "c": 6.449, "beta": 108.76}, "sites": [["Cd", "4a", 0, 0.0804, 0], ["Cd", "4a", 0.0561, 0.2263, 0.5059], ["Cd", "4a", 0.0568, 0.3956, 0.0427], ["O", "4a", 0.4116, 0.2587, 0.6427], ["O", "4a", 0.4101, 0.4185, 0.1387], ["S", "4a", 0.4112, 0.0903, 0.1324]], "relaxed_in": "r²SCAN", "starting_structure": "a calculated one from the Alexandria database"}, "ground_state": {"method": "r²SCAN", "program": "our DFT code", "energy_above_hull_meV_per_atom": 88, "magnetic_order": "none"}, "notes_on_the_results": {"notes": ["Charges from +1 to −1 were calculated, in a supercell of 48 atoms whose images lie 9.9 Å apart. There, at one mean-value k-point, away from Γ, VASP relaxed ten defect structures with PBEsol, and then, with r²SCAN, the best at each charge that the defect held. A relaxation stops, often at its first step in the second functional, once it is predicted to gain under 4 meV more in the first or 8 meV in the second, and that gain is counted. One that runs out of steps may have up to 50 meV left. The size correction (after Kumagai and Oba) uses a static permittivity of 10.9 to 11.1 by axis, from our DFT code's perturbation theory with r²SCAN. That functional gives this crystal a direct gap of only 0.42 eV, so the permittivity is a rough one, from a coarse k-mesh that avoids the points of high symmetry. Of three sites it is on the one that is lowest at a charge of +1, by 0.02 and 0.14 eV in PBEsol. Its other charges were started only there, and on another site its levels may differ.", "VASP then ran HSE06 on two of the defect's structures and on the perfect cell, with the atoms held. Those are the states that were stable in r²SCAN or might become so, and the hybrid hasn't tested any other charge. The valence-band top is the perfect cell's highest level, moved by r²SCAN's step from its k-point to the true top, and the gap of 1.1 eV is HSE06's by our DFT code.", "As the Fermi level rises through the gap, the defect's charge goes from +1 to 0. (+1/0) is shallow: no deeper state of its electron was found, and a hydrogen-like model with a calculated band mass of 0.11 free-electron masses binds it by roughly 0.013 eV. No negative state was found to be stable in the gap.", "Counting from the valence-band top, the study from r²SCAN's energies, in the same gap, has (+1/0) shallow, about 0.013 eV from the conduction-band bottom by a hydrogen-like model.", "At a charge of +1, it has 3 O at 2.08 Å and 1 S at 2.48 Å, where Cd had 3 O at 2.21 Å and 1 S at 2.53 Å.", "In HSE06 some of the charge is in a band at a charge of 0, so that state is left out.", "At a charge of −1 the extra electrons spread widely from each of the search's usual starting structures that settled in PBEsol, whose conduction band lies too low. So three distorted starting structures were relaxed again at a k-point where that band lies 1.02 eV higher. None gave a settled structure with those electrons localised in the gap. A DX centre isn't ruled out.", "These further numbers aren't settled. A state at a charge of 0 isn't counted, since some of the charge is in a band. If it is counted, then by HSE06's own states, at +1 and 0, (+1/0) lies 0.67 eV inside the conduction band. The energy of so spread an electron depends on the cell. At its one k-point, the perfect crystal's lowest empty level lies 1.06 eV above the conduction-band bottom, and the electron gains up to 0.15 eV by exchange with itself."], "on_the_method": {"known_error": "Twenty donors' levels were 0.13 eV from measured ones on average, but the eight deeper than 0.1 eV were 0.3 off and the worst 1.2."}}, "run_times": {"this_property": ["Our DFT code, r²SCAN single point (12 atoms, 36 k-points): 7 s on 4 vCPUs (AMD EPYC 9R45).", "Our DFT code, HSE06 single point (12 atoms, 80 k-points): 84 s on 16 vCPUs (Intel Xeon).", "Our DFT code, r²SCAN single point with band energies (12 atoms, 100 k-points, bands at 4 k-points): 21 s on 4 vCPUs (Intel Xeon 6975P-C).", "Our DFT code, r²SCAN DFPT permittivity and Born charges with their ground state (12 atoms, 36 k-points): 15 min on 4 vCPUs (Intel Xeon Platinum 8488C).", "Our DFT code, r²SCAN DFPT Γ-point phonons with their ground state (12 atoms, 36 k-points): 75 min on 4 vCPUs (Intel Xeon 6975P-C).", "pydefect, finite-size charge corrections, 10 runs: 2 to 3 s each on 4 vCPUs (Intel Xeon), summing to 23 s.", "Its runs, timed or not, include those on the perfect crystal, and the semilocal search for the defect's structures."]}}